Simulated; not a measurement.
{"formula": "RaPtPoO6", "space_group": "P312", "property": "relaxed structure and formation energy", "method": {"name": "r²SCAN", "program": "our DFT code", "known_error": "On oxides and halides in our tests, it missed measured formation enthalpies by 0.07 eV per atom and volumes by 1% on average."}, "notes": ["A learned potential took the relaxation's first steps, and DFT finished it. No distortion of lower symmetry was looked for, except any that an order of spins or orbitals brings, so the crystal may be unstable against one.", "The values with spin–orbit coupling rest on a further run, with no atom moved. All the others leave it out. In our tests on six compounds, our DFT code and VASP differed by 0.01 eV per atom on average in the coupling's effect on the formation energy.", "The hull is built from a list of measured and predicted phases of these elements, in the same method. Most of those were relaxed by a learned potential and then loosely by DFT, which in a few left the potential's cell as it was.", "In our tests the cohesive energies of 22 transition metals missed by 0.4 eV per atom on average, and a compound carries its elements' errors in proportion.", "Without spin–orbit coupling, which lowers free atoms of Tl, Pb, Bi and Po, the cohesive energy is too high.", "The density takes Po's mass number as 209.", "The formation energy is relative to bcc Ra, fcc Pt, simple cubic Po and O₂ molecules.", "Our list of phases has no other structure of this formula, so none was compared.", "Nearly all the compounds of Po and Ra from which the hull is built are copies of like elements' compounds, so a missing competing phase is likelier than usual.", "Polonium and radium have no stable isotopes, so this crystal is radioactive.", "In our tests on compounds of Rh, Ir, Pd, Pt or Au with oxygen or a halogen, the gap in r²SCAN was typically 30 to 50% narrower than HSE06's, which may itself be too wide.", "With spin–orbit coupling a gap in r²SCAN is usually too narrow, so it needn't be nearer the real one than the gap without."], "structure": {"cell": {"a": 5.417, "c": 6.004}, "sites": [["Ra", "1a", 0, 0, 0], ["Pt", "1d", "1/3", "2/3", 0.5], ["Po", "1f", "2/3", "1/3", 0.5], ["O", "6l", 0.0129, 0.3781, 0.6868]], "relaxed_in": "r²SCAN", "before_relaxation": {"source": "a guess, made by putting other elements into another crystal's structure, with its cell estimated from like compounds, by learned potentials and a fit to DFT's volumes", "space_group": "P312", "cell": {"a": 5.483, "c": 5.751}, "sites": [["Ra", "1a", 0, 0, 0], ["Pt", "1d", "1/3", "2/3", 0.5], ["Po", "1f", "2/3", "1/3", 0.5], ["O", "6l", 0.0143, 0.3856, 0.6973]]}}, "values": {"formation_energy_eV_per_atom": -1.327, "energy_above_hull_meV_per_atom": 0, "cohesive_energy_eV_per_atom": 4.26, "band_gap_eV": 1.28, "gap_is_direct": false, "least_direct_gap_eV": 1.63, "density_g_per_cm3": 7.9, "volume_Å3_per_atom": 16.95, "magnetic_order": "none", "formation_energy_with_spin_orbit_eV_per_atom": -1.263, "band_gap_with_spin_orbit_eV": 1.18, "least_direct_gap_with_spin_orbit_eV": 1.44, "dimensions_of_bonding": 3, "is_polar": false, "nearest_neighbours_Å": {"Pt–O": 2.0, "Po–O": 2.09, "Ra–O": 2.76}, "neighbours": {"Ra": "6 O at 2.76 Å [RaO₆ octahedron, angles 79 to 103°]", "Pt": "6 O at 2.00 Å [PtO₆ octahedron, angles 83 to 95°]", "Po": "6 O at 2.09 Å [PoO₆ octahedron, angles 78 to 95°]", "O": "1 Pt at 2.00 Å, 1 Po at 2.09 Å (Pt–O–Po 100°) and 1 Ra at 2.76 Å"}, "shortest_distances_of_other_pairs_Å": {"Pt–Po": 3.13}, "lowest_mixture_of_other_formulas": [{"formula": "RaPtO3", "space_group": "P6_3mc", "share_of_atoms": 0.556, "formation_energy_eV_per_atom": -1.671, "structure_is_by_analogy": true}, {"formula": "PoO2", "space_group": "Pbca", "share_of_atoms": 0.333, "formation_energy_eV_per_atom": -1.09, "structure_is_by_analogy": true}, {"formula": "O2", "space_group": "C2/m", "share_of_atoms": 0.111, "formation_energy_eV_per_atom": -0.028, "structure_is_from": "the Materials Project"}], "energy_above_that_mixture_meV_per_atom": -32}, "notes_on_the_results": {"notes": ["Through its 6 O, Ra shares corners with 6 Pt and 6 Po. Through its 6 O, Pt shares edges with 3 Po, and corners with 6 Ra. Through its 6 O, Po shares edges with 3 Pt, and corners with 6 Ra.", "The PoO₂ in the mixture lies 73 meV per atom below a measured form, which is in space group Fm-3m (COD 1534201).", "The relaxed crystal is itself among the listed phases, one built by analogy with a form of BaPtTeO₆.", "No moments survive from a start with parallel spins.", "The band gap is indirect, from M to Γ. The least direct gap lies at M."]}, "run_times": {"relaxation_and_ground_state": ["The learned potential PET-MAD, first guess at the structure, which DFT may not use (9 atoms): 10 s on 4 vCPUs (AMD EPYC).", "Our DFT code, r²SCAN single point, 3 runs (9 atoms): from 11 s (4×4×4 k-mesh) to 41 s (81 k-points, spin-polarised) on 4 vCPUs (Intel Xeon), summing to 80 s.", "Our DFT code, r²SCAN relaxation (9 atoms, 81 k-points, 8 steps): 58 s on 4 vCPUs (Intel Xeon).", "Our DFT code, r²SCAN single point with band energies, 3 runs (9 atoms, 81 k-points): from 17 s (bands at 9 k-points) to 35 s (bands at 67 k-points) on 4 vCPUs (Intel Xeon), summing to 69 s.", "Our DFT code, r²SCAN+SOC single point with band energies, 2 runs (9 atoms, 4×4×4 k-mesh): 74 s (bands at 9 k-points) and 4.1 min (with a search for the band edges over many further k-points) on 4 vCPUs (Intel Xeon).", "Together these used 36 vCPU-minutes."]}}